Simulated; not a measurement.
{"formula": "SrCeSiO5", "space_group": "C2/c", "property": "relaxed structure and formation energy", "method": {"name": "r²SCAN", "program": "dft", "known_error": "On oxides and halides in our tests, it missed measured formation enthalpies by 0.07 eV per atom and volumes by 1% on average. Its competing phases and elements may have used any of our builds. Put on one zero, their energies agreed within 0.13 meV per atom in nine of ten, but about one magnetic run in fifty ended in another state."}, "notes": ["A learned potential took the relaxation's first steps, and DFT finished it. No distortion of lower symmetry was looked for, except any that an order of spins or orbitals brings, so the crystal may be unstable against one.", "The hull is built from a list of measured and predicted phases of these elements, in the same method. Most of those were relaxed by a learned potential and then loosely by DFT, which in a few left the potential's cell as it was.", "A label such as O1 counts that element's sites, in the structure's order.", "The formation energy is relative to fcc Sr (ferromagnetic in r²SCAN, unlike the real metal; the moments lower that metal by about 8 meV per Sr atom), fcc Ce, diamond Si and O₂ molecules.", "Our list of phases has no other structure of this formula, so none was compared.", "The gap in r²SCAN is typically 20 to 30% too narrow, by our tests."], "values": {"formation_energy_eV_per_atom": -3.34, "energy_above_hull_meV_per_atom": 99, "cohesive_energy_eV_per_atom": 6.42, "band_gap_eV": 2.48, "gap_is_direct": true, "least_direct_gap_eV": 2.48, "density_g_per_cm3": 4.69, "volume_Å3_per_atom": 14.86, "magnetic_order": "none", "dimensions_of_bonding": 3, "is_polar": false, "nearest_neighbours_Å": {"Si–O": 1.65, "Ce–O": 2.1, "Sr–O": 2.4}, "neighbours": {"Sr": "9 O (5 at 2.40 to 2.61 and 4 at 3.04 to 3.34 Å) and 1 Si at 3.22 Å [2 more O at 3.91 Å]", "Ce": "6 O (2 at 2.10, 2 at 2.32 and 2 at 2.33 Å) [CeO₆ octahedron, uneven bonds, angles 84 to 96°]", "Si": "4 O at 1.65 Å [SiO₄ tetrahedron, angles 105 to 113°]", "O1": "2 Ce at 2.10 Å (131° apart) and 1 Sr at 2.40 Å", "O2": "1 Si at 1.65 Å, 1 Ce at 2.33 Å and 2 Sr at 2.61 and 3.04 Å", "O3": "1 Si at 1.65 Å, 1 Ce at 2.32 Å and 2 Sr at 2.57 and 3.34 Å"}, "shortest_distances_of_other_pairs_Å": {"Ce–Si": 3.59, "Sr–Ce": 3.65, "Ce–Ce": 3.83}, "lowest_mixture_of_other_formulas": [{"formula": "SrSiO3", "space_group": "C2/c", "share_of_atoms": 0.625, "formation_energy_eV_per_atom": -3.271, "structure_is_from": "the Materials Project"}, {"formula": "CeO2", "space_group": "Fm-3m", "share_of_atoms": 0.375, "formation_energy_eV_per_atom": -3.718, "structure_is_from": "the Materials Project"}], "energy_above_that_mixture_meV_per_atom": 99}, "structure": {"cell": {"a": 6.971, "b": 9.526, "c": 7.655, "beta": 110.75}, "sites": [["Sr", "4e", 0, 0.3434, 0.25], ["Ce", "4a", 0, 0, 0], ["Si", "4e", 0, 0.6817, 0.25], ["O", "4e", 0, 0.091, 0.25], ["O", "8f", 0.1105, 0.2176, 0.6383], ["O", "8f", 0.1626, 0.424, 0.9016]], "relaxed_in": "r²SCAN", "before_relaxation": {"source": "a calculated one from the Alexandria database", "space_group": "C2/c", "cell": {"a": 7.056, "b": 9.579, "c": 7.751, "beta": 111.19}, "sites": [["Sr", "4e", 0, 0.3421, 0.25], ["Ce", "4a", 0, 0, 0], ["Si", "4e", 0, 0.681, 0.25], ["O", "4e", 0, 0.0891, 0.25], ["O", "8f", 0.1079, 0.2181, 0.6365], ["O", "8f", 0.1648, 0.4257, 0.8996]]}}, "notes_on_the_results": {"notes": ["Through its 9 O, Sr shares edges with 4 Sr, 4 Ce and 3 Si, and corners with 2 Ce and 2 Si. Through its 6 O, Ce shares edges with 4 Sr, and corners with 2 Sr, 2 Ce (Ce–O–Ce 131°) and 4 Si. Through its 4 O, Si shares edges with 3 Sr, and corners with 2 Sr and 4 Ce.", "No moments survive from a start with parallel spins.", "The band gap is direct, at Γ. The conduction bands are as low at the zone-boundary point k = (0.5, 0.5, 0), to within 0.01 eV. Here k is in the reciprocal axes of the conventional cell."]}, "run_times": {"relaxation_and_ground_state": ["The learned potential PET-MAD, first guess at the structure, which DFT may not use (16 atoms): 11 s on 4 vCPUs (Intel Xeon).", "r²SCAN single point (16 atoms, 45 k-points, spin-polarised): 21 s on 4 vCPUs (Intel Xeon).", "r²SCAN single point (16 atoms, 160 k-points): 13 s on 16 vCPUs (Intel Xeon).", "r²SCAN relaxation (16 atoms, 45 k-points, 5 steps): 8 s on 16 vCPUs (Intel Xeon).", "r²SCAN single point with band energies (16 atoms, 45 k-points, bands at 109 k-points): 9 s on 16 vCPUs (Intel Xeon).", "r²SCAN single point with band energies (16 atoms, 45 k-points, bands at 43 k-points): 18 s on 4 vCPUs (Intel Xeon).", "Together these used 11 vCPU-minutes."]}}